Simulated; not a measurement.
{"formula": "SrMg6Si2", "space_group": "P4/mmm", "property": "Bader charges", "method": {"name": "r²SCAN, with Bader's analysis of the density", "program": "our DFT code", "known_error": "In our tests on over 100 crystals, our DFT code's and VASP's mean charges of an element differed by 0.01 e in the median, and by about 0.3 e at most, in perchlorates, where our DFT code's match a calculation with all the electrons."}, "notes": ["Sites are numbered by element in the order of the structure's list, and are given only where an element's atoms differ by 0.05 e or more.", "A Bader charge is not an oxidation state: in a salt it's usually smaller, and in an alloy it also counts how the atoms share the space.", "Our own script averages the atoms' charges, and gives any maximum of the density on a bond between two like atoms of a non-metal or metalloid to those atoms.", "Electrons between the atoms, as in an electride, count as an atom's unless the density has a maximum there."], "values": {"mean_charges_e": {"Sr": 1.36, "Mg": 0.57, "Si": -2.38}, "charges_of_unlike_sites_e": {"Mg1": -0.92, "Mg2": -0.4, "Mg3": 1.18}, "mean_basin_volumes_Å3": {"Sr": 19.9, "Mg": 17.1, "Si": 40.6}}, "structure": {"cell": {"a": 4.445, "c": 10.299}, "sites": [["Sr", "1a", 0, 0, 0], ["Mg", "1b", 0, 0, 0.5], ["Mg", "1d", 0.5, 0.5, 0.5], ["Mg", "4i", 0, 0.5, 0.2757], ["Si", "2h", 0.5, 0.5, 0.1197]], "relaxed_in": "r²SCAN", "starting_structure": "a calculated one from the Alexandria database"}, "ground_state": {"method": "r²SCAN", "program": "our DFT code", "energy_above_hull_meV_per_atom": 35, "magnetic_order": "none"}, "run_times": {"this_property": ["Our DFT code, r²SCAN single point with Bader charges (9 atoms, 432 k-points): 16 s on 4 vCPUs (AMD EPYC)."]}}